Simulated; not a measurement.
{"formula": "Zr10Ge7", "space_group": "P-31m", "property": "electric field gradients and quadrupole couplings", "method": {"name": "r²SCAN", "program": "dft", "known_error": "In our tests on 74 crystals, 83 quadrupole couplings of various elements lay typically 10% from the measured ones, and within 25% four times in five, though small ones can be far off."}, "notes": ["The gradients are for atoms at rest. Vzz is the tensor's principal value of largest size. A coupling is the size of eQVzz/h, for the isotope's tabulated quadrupole moment Q (Stone, IAEA, INDC(NDS)-0833, 2021). A site's number counts its element's sites in the structure's order."], "caution": "Some of these results are doubtful; see the notes after them.", "structure": {"cell": {"a": 8.195, "c": 5.718}, "sites": [["Zr", "2c", "1/3", "2/3", 0], ["Zr", "2d", "1/3", "2/3", 0.5], ["Zr", "6k", 0.2638, 0, 0.2598], ["Ge", "1a", 0, 0, 0], ["Ge", "6k", 0.3886, 0, 0.7521]], "relaxed_in": "r²SCAN", "starting_structure": "a guess, made by putting other elements into another crystal's structure, and relaxing or resizing it with learned potentials"}, "values": {"sites": {"Zr1": {"Vzz_1e21_V_per_m2": 2.48, "asymmetry": 0.0, "isotope": "91Zr", "quadrupole_coupling_size_MHz": 10.5, "highest_NQR_line_MHz": 3.16}, "Zr2": {"Vzz_1e21_V_per_m2": 2.07, "asymmetry": 0.0, "isotope": "91Zr", "quadrupole_coupling_size_MHz": 8.83, "highest_NQR_line_MHz": 2.65}, "Zr3": {"Vzz_1e21_V_per_m2": 4.85, "asymmetry": 0.15, "isotope": "91Zr", "quadrupole_coupling_size_MHz": 20.6, "highest_NQR_line_MHz": 6.16}, "Ge1": {"Vzz_1e21_V_per_m2": -2.37, "asymmetry": 0.0, "Vzz_axis": "along c", "isotope": "73Ge", "quadrupole_coupling_size_MHz": 11.2, "highest_NQR_line_MHz": 1.87}, "Ge2": {"Vzz_1e21_V_per_m2": 6.88, "asymmetry": 0.55, "Vzz_axis": "towards a neighbouring Zr", "isotope": "73Ge", "quadrupole_coupling_size_MHz": 32.6, "highest_NQR_line_MHz": 5.3}}}, "ground_state": {"method": "r²SCAN", "program": "dft", "energy_above_hull_meV_per_atom": 19, "magnetic_order": "none"}, "notes_on_the_results": {"notes": ["By Löwdin's projections, Ge1's p orbital along the axis of Vzz holds 1.12 electrons, and the two across it 1.01 each on average; Ge2's p orbital along the axis of Vzz holds 1.00 electrons, and the two across it 1.10 each on average. These counts move charge from anions to cations, so they compare only between sites with like neighbours, and to about 0.03 electron. In our tests an imbalance of under 0.2 electron followed the gradient poorly.", "At Zr1, Zr2 and Zr3, a coarser mesh of k-points may change the gradient by up to a quarter, or by 0.04 × 10²¹ V/m² where it is small."]}, "run_times": {"this_property": ["r²SCAN single point with electric field gradients, 2 runs (17 atoms): 15 s (324 k-points) and 19 s (704 k-points) on 16 vCPUs (AMD EPYC).", "r²SCAN single point (17 atoms, 324 k-points): 16 s on 16 vCPUs (AMD EPYC).", "Together these used 13 vCPU-minutes."]}}